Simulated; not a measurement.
{"formula": "C26H28CoF2N4O10", "space_group": "P-1", "property": "orbital make-up of the electronic states", "method": {"name": "r²SCAN+rVV10, with Löwdin's projections of the states", "program": "our DFT code", "known_error": "In our tests on 61 crystals, our DFT code and VASP agreed within 0.05 eV on a centre and 1 point on a share nine times in ten, but another choice of orbitals often changes a share by 10 to 60% of itself, and typically moves a centre by 0.1 eV, or by 0.3 for an early metal's d and 0.7 for a metal's p."}, "notes": ["Our DFT code projects the states on free atoms' orbitals, made orthogonal by Löwdin's method, and our own script averages over energy, so counts and shares are approximate.", "A shell's centre is the mean energy of the middle 80% of its filled states, over all its element's atoms, and its marks are the means around their 10% and 90% points. Its count includes its share of the bonds, so a formally empty shell has one too.", "Energies are from the valence-band top, and states are counted down to −12 eV. A shell may have gaps between its marks, so its centre is a mean and needn't be a level. Weight in a distant band can pull a mark far out, and the centre too.", "The shares of the highest filled and the lowest empty state are means over any states that are degenerate with them. Those within 0.3 eV can differ, since a flatter band nearby can outweigh that state.", "The rest of the states lies in shells that aren't named, such as most elements' outer s, or in no orbital, as between the atoms. Most metals' empty p shells aren't projected on, so their neighbours' counts and shares take in part of that weight.", "The remaining notes are on the crystal's structure and ground state.", "Without a U, the gap in r²SCAN+rVV10 of a compound with moments on an open d shell can be several times too narrow.", "r²SCAN+rVV10 can choose the wrong magnetic order, or give one to a crystal that really has none."], "caution": "Some of these results are doubtful; see the notes after them.", "values": {"filled_shells": {"N 2p": {"electrons_per_atom": 3.7, "centre_eV": -5.5, "lower_mark_eV": -9.7, "upper_mark_eV": -1.7}, "H 1s": {"electrons_per_atom": 0.6, "centre_eV": -7.18, "lower_mark_eV": -10.4, "upper_mark_eV": -4.1}, "Co 3d": {"electrons_per_atom": 7.2, "centre_eV": -1.67, "lower_mark_eV": -5.1, "upper_mark_eV": 0.0}, "C 2p": {"electrons_per_atom": 2.6, "centre_eV": -5.78, "lower_mark_eV": -10.3, "upper_mark_eV": -1.9}, "O 2p": {"electrons_per_atom": 4.8, "centre_eV": -4.56, "lower_mark_eV": -8.7, "upper_mark_eV": -1.7}, "F 2p": {"electrons_per_atom": 5.3, "centre_eV": -6.7, "lower_mark_eV": -10.0, "upper_mark_eV": -3.8}}, "shares_within_0.3_eV_of_the_valence_band_top_percent": {"Co 3d": 92, "O 2p": 3, "C 2p": 3, "N 2p": 1, "the rest": 1}, "shares_within_0.3_eV_of_the_conduction_band_bottom_percent": {"Co 3d": 82, "C 2p": 10, "O 2p": 4, "N 2p": 2, "the rest": 1}, "shares_of_the_highest_filled_state_percent": {"Co 3d": 94, "O 2p": 4, "C 2p": 1, "the rest": 1}, "shares_of_the_lowest_empty_state_percent": {"Co 3d": 81, "C 2p": 11, "O 2p": 4, "N 2p": 2, "the rest": 2}, "other_spins_edge_below_the_valence_band_top_eV": 0.31, "other_spins_edge_above_the_conduction_band_bottom_eV": 0.49, "top_and_bottom_have_opposite_spins": false}, "structure": {"cell": {"a": 7.164, "b": 7.157, "c": 14.401, "alpha": 81.41, "beta": 77.01, "gamma": 63.77}, "sites": [["N", "2i", 0.0585, 0.9406, 0.1411], ["N", "2i", 0.4489, 0.9439, 0.6278], ["H", "2i", 0.0324, 0.3395, 0.9369], ["H", "2i", 0.1366, 0.9198, 0.4003], ["H", "2i", 0.1371, 0.5846, 0.8614], ["H", "2i", 0.1495, 0.5085, 0.5241], ["H", "2i", 0.1876, 0.2624, 0.0071], ["H", "2i", 0.2445, 0.0235, 0.8029], ["H", "2i", 0.3013, 0.6174, 0.9982], ["H", "2i", 0.3688, 0.898, 0.0972], ["H", "2i", 0.4333, 0.8826, 0.2613], ["H", "2i", 0.4034, 0.7281, 0.9077], ["H", "2i", 0.4595, 0.5336, 0.7426], ["H", "2i", 0.4699, 0.4939, 0.5741], ["H", "2i", 0.4276, 0.0746, 0.428], ["H", "2i", 0.484, 0.8634, 0.6905], ["Co", "1a", 0, 0, 0], ["C", "2i", 0.0281, 0.4462, 0.3343], ["C", "2i", 0.0393, 0.425, 0.2383], ["C", "2i", 0.0765, 0.048, 0.6907], ["C", "2i", 0.1175, 0.9235, 0.3273], ["C", "2i", 0.0982, 0.0417, 0.7848], ["C", "2i", 0.1421, 0.5644, 0.7877], ["C", "2i", 0.1507, 0.5256, 0.5973], ["C", "2i", 0.233, 0.3863, 0.1638], ["C", "2i", 0.2452, 0.9131, 0.159], ["C", "2i", 0.253, 0.0278, 0.6086], ["C", "2i", 0.2804, 0.9039, 0.2506], ["C", "2i", 0.323, 0.5367, 0.7209], ["C", "2i", 0.3272, 0.5167, 0.6259], ["O", "2i", 0.1446, 0.2113, 0.96], ["O", "2i", 0.2036, 0.4447, 0.0781], ["O", "2i", 0.2121, 0.0911, 0.5274], ["O", "2i", 0.285, 0.7498, 0.9631], ["O", "2i", 0.4124, 0.2957, 0.1867], ["F", "2i", 0.1948, 0.4467, 0.3627]], "relaxed_in": "r²SCAN+rVV10", "starting_structure": "a measured one from the Crystallography Open Database"}, "ground_state": {"method": "r²SCAN+rVV10", "program": "our DFT code", "energy_above_hull_meV_per_atom": 189, "magnetic_order": "ferromagnetic", "kind_of_order_is_decided_in_this_method": false}, "notes_on_the_results": {"notes": ["What a shell has below the lowest energy that is counted, as in the 2s bands of N, O and F, is left out, so its count can be short. That limit may run through a band here, so the marks and centres of H 1s, C 2p and F 2p may depend on it.", "The remaining notes are on the crystal's structure and ground state.", "Its volume ends 6% smaller than in the measured structure from which it began. The calculation leaves out thermal and zero-point expansion.", "The magnetic order is undecided, since the lowest states are too close to rank with confidence. The spins lie 7.2 Å or more apart and hardly couple, so they would be paramagnetic at all but the lowest temperatures."]}, "run_times": {"this_property": ["Our DFT code, r²SCAN+rVV10 single point with density of states (71 atoms, 48 k-points, 324-point k-mesh for the density of states, spin-polarised): 9.2 min on 16 vCPUs (Intel Xeon)."]}}